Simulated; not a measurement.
{"material": "perovskite CaHfO₃, as a (111) film at +2% biaxial strain", "wanted": "its permittivity, soft modes and gap, as a capacitor's dielectric", "series": ["perovskite CaMO₃, as a (111) film at +2% biaxial strain: M changes", "perovskite CaHfO₃, as a (hkl) film at +2% biaxial strain: the film's plane changes", "perovskite AHfO₃, as a (111) film at +2% biaxial strain: A changes", "perovskite CaHfO₃, as a (111) film under biaxial strain: the strain changes"], "method": "Plane-wave PAW DFT in VASP 6.6.1 (a patched build, r10), at 0 K and without spin, in a neutral periodic cell, Ca₄Hf₄O₁₂. It has a cutoff of 600 eV, mostly the GW potentials, a correction for Pulay stress, and 16 k-points, moved a quarter of a step off Γ. The learned potential PET-MAD searched for distortions from 33 shaken starts, and PBEsol relaxed its lowest minimum. Each functional relaxed the atoms and the lattice itself, and went on downhill wherever a vibration at Γ was unstable, alone or with a strain, whose stiffness was taken from the learned potential. So only distortions with this cell's period were tried. The film is a bulk cell with no surfaces, which can stretch and shear out of its plane. Its strain is counted from the stress-free cell's lattice in the same functional, made cubic at its own volume, and is positive in tension. Force constants are by central differences: along all 57 directions in PBEsol, and along the soft and polar ones (10 in r²SCAN+rVV10 and 10 in the LDA) in the others, with PBEsol's between the rest. Optical permittivities and Born charges are by perturbation theory, which VASP doesn't have for meta-GGAs. So each permittivity that is labelled r²SCAN+rVV10 has that functional's structure and forces, but PBEsol's optical part and Born charges on that structure. For fields of 1 MV/cm, the atoms are relaxed at fixed strain under the field's forces on their zero-field Born charges, with the symmetry that the field leaves. Gaps are on a finer mesh through Γ. A hybrid's is for the r²SCAN+rVV10 structure, as PBEsol's gap there plus the hybrid's change from it on a coarse mesh. The dielectric-dependent hybrid is PBE0 with its share of exact exchange set to 1 over PBEsol's mean optical permittivity there.", "definitions": "Permittivities are relative and at fixed strain, for one domain with classical ions at 0 K, and have no part from moving walls, hopping defects or carriers. a, b and c are the conventional axes of the ideal perovskite structure, as this cell deforms them. Where it shears them, values along a, b and c are along the three perpendicular directions that lie nearest to them. A mean is a third of the trace. A numerical range is for every force constant being 0.1 eV/Å² stiffer or softer, and a permittivity is given as over a value where a direction that carries a dipole is too flat to resolve. The permittivity between two fields is the change in electric displacement over the change in field, each applied to the relaxed cell. An axis's soft mode is the lowest transverse vibration that gives at least a tenth of the ions' permittivity along it, or else the one that gives most. Where several give about a tenth, a slight change in the forces can change which that is. Even with no strain, a film's plane can split equal vibrations, and so their share. A negative frequency is an imaginary one. A polar distortion is one that allows a polarisation which the ions on their ideal sites wouldn't, and may be only a dopant's off-centring. Shifts are from the nearest ideal sites, less the anions' mean shift. Their polarisation has no part from the electrons, and includes that of the atoms that move around a dopant or vacancy, which isn't ferroelectricity. Space groups hold within 0.012 Å, and coordinations are Hoppe's effective ones. A cell's framework is the bonds of the cations on Hf's sites, up to 1.3 times each one's mean length. The cell counts as its phase while it keeps most of the ideal framework's bonds, gains few others, and keeps roughly its shape, so it may be tilted, distorted, or rebuilt around a dopant.", "known_errors": ["Against measurements, where the first method is judged by marks that were set beforehand. In these checks alone, a cell with any polar distortion counts as having a 1/ε of 0, since none of the measured crystals is ferroelectric.", "1/ε of zirconates, hafnates, scandates and like perovskites at room temperature, in r²SCAN+rVV10, PBEsol and the LDA: 22 values are off by a mean 10%, 13% and 11%, or with signs −2.5%, −8% and −2.3% (mark 20%). That passes.", "1/ε between undoped oxides or their axes, in r²SCAN+rVV10, PBEsol and the LDA: 20 changes are off by 23%, 24% and 26% of their mean size (mark 50%); the sign is right in 20, 20 and 20 of 20 (mark 80%). That passes. Scored again afterwards, with each polar cell's own permittivity: 20 changes are off by 24%, 26% and 26% of their mean size; the sign is right in 20, 19 and 20 of 20.", "Anatase's soft mode under strain, with no measurement on strained rutile, in r²SCAN+rVV10, PBEsol and the LDA: 3 changes are off by 113%, 121% and 62% of their mean size (mark 50%); the sign is right in 3, 3 and 3 of 3 (mark 100%). That misses.", "The permittivity in a field has no check against measurements for such oxides.", "Undoped oxides' soft modes at room temperature, in r²SCAN+rVV10, PBEsol and the LDA: 11 values are off by a mean 17%, 27% and 15%, or with signs −14%, −27% and −9% (mark 15%). That misses.", "Lattice constants from rutile to RuO₂, IrO₂ and SnO₂, in r²SCAN+rVV10, PBEsol and the LDA: 6 changes are off by 10%, 17% and 16% of their mean size (mark 20%); the sign is right in 6, 6 and 6 of 6 (mark 100%). That passes.", "Undoped oxides' lattice constants at room temperature, in r²SCAN+rVV10, PBEsol and the LDA: 12 values are off by a mean 0.2%, 0.3% and 1.2%, or with signs −0.2%, −0.3% and −1.2% (mark 0.5%). That passes.", "Undoped oxides' optical permittivity, which for the first method is PBEsol's on its structure, in r²SCAN+rVV10, PBEsol and the LDA: 7 values are off by a mean 15%, 16% and 15%, or with signs 15%, 16% and 15% (mark 10%). That misses.", "Undoped oxides' gaps, mostly optical ones, in HSE06, the dielectric-dependent hybrid, r²SCAN+rVV10, PBEsol and the LDA: 18 values are off by a mean 8%, 6%, 29%, 42% and 40%, or with signs −2.6%, 3.0%, −29%, −42% and −40% (mark 10%); 11 changes are off by 38%, 20%, 38%, 48% and 43% of their mean size (mark 50%); the sign is right in 10, 11, 10, 9 and 10 of 11 (mark 80%). That passes.", "A ferroelectric cell's permittivity is that of one frozen domain. So a dopant or strain that makes it more polar can lower it here, and yet raise it at room temperature, by bringing the Curie point nearer. No such permittivity has a check against measurements.", "A finer k-mesh moved a soft mode's force constant by up to 0.1 eV/Å² in rutile, anatase and SrTiO₃, which is about 3% of a permittivity of 100, and 30% of one of 1,000. Equivalent axes can differ by as much. Four cases were repeated whole on finer meshes, which moved their gaps by under 1%.", "In the first 63 repeats in Quantum ESPRESSO, with other potentials, PBEsol's 1/ε differed by a median 3%. Soft crystals differed more: KTaO₃'s permittivity was about 330 here and 2,500 there, and BaO's 109 and 75.", "The learned potential slightly favours polar forms. Of the first 135 cells that were searched again from another seed, two ended lower, by 1 and 4 meV per formula unit. "], "static_permittivity_normal_to_the_film": {"r²SCAN+rVV10": 29.4, "PBEsol": 34.2, "LDA": 32.2}, "static_permittivity_along_a_b_c": {"r²SCAN+rVV10": [24.9, 24.9, 42.4], "PBEsol": [27.3, 27.3, 51.3], "LDA": [25.2, 25.2, 47.8]}, "mean_static_permittivity": {"r²SCAN+rVV10": 30.7, "PBEsol": 35.3, "LDA": 32.7}, "principal_static_permittivities": {"r²SCAN+rVV10": [24.4, 25.1, 42.5], "PBEsol": [26.6, 27.8, 51.4], "LDA": [24.5, 25.8, 47.8]}, "optical_permittivity_along_a_b_c": {"PBEsol on the r²SCAN+rVV10 structure": [4.45, 4.45, 4.41], "PBEsol": [4.46, 4.46, 4.41], "LDA": [4.49, 4.49, 4.43]}, "normal to the film": {"static_permittivity's_numerical_range": {"r²SCAN+rVV10": [28.4, 30.5], "PBEsol": [32.6, 36.2], "LDA": [30.8, 34.0]}, "permittivity_between_fields_of_±1_MV_per_cm": {"r²SCAN+rVV10": 29.5, "PBEsol": 34.1, "LDA": 32.3}, "polarisation_gained_in_each_field_uC_per_cm2": {"r²SCAN+rVV10": [2.52, 2.52], "PBEsol": [2.93, 2.93], "LDA": [2.77, 2.77]}, "energy_stored_in_each_field_J_per_cm3": {"r²SCAN+rVV10": [1.27, 1.27], "PBEsol": [1.46, 1.46], "LDA": [1.39, 1.39]}}, "soft_mode_along_a_b_c_per_cm": {"r²SCAN+rVV10": [185, 185, 88], "PBEsol": [176, 176, 81], "LDA": [181, 181, 83]}, "its_share_of_the_ions'_permittivity": {"r²SCAN+rVV10": [0.19, 0.19, 0.27], "PBEsol": [0.19, 0.19, 0.36], "LDA": [0.19, 0.19, 0.37]}, "the_cell's_lowest_and_highest_optical_vibration_per_cm": {"PBEsol": [81, 777]}, "gap_eV": {"r²SCAN+rVV10": 5.0, "PBEsol": 4.41, "LDA": 4.38, "HSE06": 6.12, "dielectric-dependent hybrid": 6.64}, "dielectric-dependent_hybrid's_share_of_exact_exchange": 0.225, "space_group": {"r²SCAN+rVV10": "P2_1/c", "PBEsol": "P2_1/c", "LDA": "P2_1/c"}, "a_b_c_A": {"r²SCAN+rVV10": [3.992, 3.992, 4.023], "PBEsol": [3.99, 3.99, 4.021], "LDA": [3.951, 3.951, 3.982]}, "angles_deg": {"r²SCAN+rVV10": [91.4, 91.4, 91.8], "PBEsol": [91.4, 91.4, 91.9], "LDA": [91.4, 91.4, 91.9]}, "volume_per_formula_unit_A3": {"r²SCAN+rVV10": 64.04, "PBEsol": 63.93, "LDA": 62.1}, "mean_polar_shift_of_Hf_along_a_b_c_A": {"r²SCAN+rVV10": [0.0, 0.0, 0.0], "PBEsol": [0.0, 0.0, 0.0], "LDA": [0.0, 0.0, 0.0]}, "mean_angle_at_the_anions_that_join_octahedra_deg": {"r²SCAN+rVV10": 146.7, "PBEsol": 146.4, "LDA": 145.5}, "as_a_film": {"normal_along_a_b_c": [0.58, 0.58, 0.57], "mean_stress_in_the_plane_GPa": {"r²SCAN+rVV10": 4.6, "PBEsol": 4.4, "LDA": 4.4}, "energy_over_the_stress-free_cell_meV_per_formula_unit": {"r²SCAN+rVV10": 36.3, "PBEsol": 34.3, "LDA": 35.1}}, "what_explains_them_in_r²SCAN+rVV10": {"by_element": {"Ca": {"mean_bond_A": 2.464, "shortest_bond_A": 2.34, "coordination": 6.4, "largest_shift_A": 0.3, "mean_PBEsol_born_charge_along_a_b_c_e": [2.45, 2.45, 2.37]}, "Hf": {"mean_bond_A": 2.088, "shortest_bond_A": 2.077, "coordination": 6.0, "largest_shift_A": 0.0, "mean_PBEsol_born_charge_along_a_b_c_e": [5.63, 5.63, 5.55]}, "O": {"largest_shift_A": 0.61, "mean_PBEsol_born_charge_along_a_b_c_e": [-2.7, -2.7, -2.64]}}, "framework's_bonds": {"ideal": 24, "lost": 0, "new": 0}, "valence_edge": {"over_the_mean_potential_at_the_oxygen_cores_eV": 121.49, "elements'_shares": {"O": 0.94, "Hf": 0.05}}, "conduction_edge": {"over_the_mean_potential_at_the_oxygen_cores_eV": 126.49, "elements'_shares": {"Hf": 0.84, "Ca": 0.08, "O": 0.08}}}, "changes": {"from": "perovskite CaHfO₃, as a (111) film at 0% biaxial strain", "1000 over the static permittivity normal to the film": {"r²SCAN+rVV10": -0.9, "PBEsol": -1.5, "LDA": -1.9, "methods_agree_on_the_sign": "yes"}, "1000 over the mean static permittivity": {"r²SCAN+rVV10": -2.2, "PBEsol": -2.2, "LDA": -2.0, "methods_agree_on_the_sign": "yes"}, "the permittivity between fields of ±1 MV/cm normal to the film": {"r²SCAN+rVV10": 1.1, "PBEsol": 1.8, "LDA": 2.0, "methods_agree_on_the_sign": "yes"}, "the gap, in eV": {"r²SCAN+rVV10": 0.03, "PBEsol": 0.05, "LDA": 0.05, "HSE06": 0.04, "dielectric-dependent hybrid": 0.04, "methods_agree_on_the_sign": "yes"}}, "r²SCAN+rVV10_structure": {"cell_A": [[3.927, 3.927, -0.068], [4.056, -4.056, 0.0], [0.129, 0.129, -8.044]], "fractional_positions": {"Ca": "0.9867 0.9502 0.4966; 0.0133 0.0498 0.0034; 0.5133 0.4502 0.5034; 0.4867 0.5498 0.9966", "Hf": "0.0000 0.5000 0.7500; 0.0000 0.5000 0.2500; 0.5000 0.0000 0.7500; 0.5000 0.0000 0.2500", "O": "0.1020 0.5375 0.4984; 0.8980 0.4625 0.0016; 0.3011 0.3002 0.8029; 0.3980 0.0375 0.5016; 0.3018 0.2974 0.1936; 0.6020 0.9625 0.9984; 0.1982 0.7974 0.8064; 0.1989 0.8002 0.1971; 0.8018 0.2026 0.6936; 0.6989 0.6998 0.6971; 0.8011 0.1998 0.3029; 0.6982 0.7026 0.3064"}}, "run_times": ["a search with the learned potential PET-MAD, 2 runs (20 atoms): 56 to 83 s each on 16 vCPUs (AMD EPYC, Intel Xeon).", "PBEsol relaxation in VASP, 4 runs (20 atoms): 111 to 194 s each on 16 vCPUs (AMD EPYC, Intel Xeon).", "PBEsol forces on displaced atoms in VASP, 5 runs (20 atoms): 459 to 837 s each on 16 vCPUs (AMD EPYC, Intel Xeon).", "r²SCAN+rVV10 relaxation in VASP, 2 runs (20 atoms): 703 to 793 s each on 16 vCPUs (AMD EPYC).", "PBEsol permittivity and Born charges by perturbation theory in VASP, 3 runs (20 atoms): 519 to 854 s each on 16 vCPUs (AMD EPYC).", "r²SCAN+rVV10 forces on displaced atoms in VASP, 5 runs (20 atoms): 531 to 751 s each on 16 vCPUs (AMD EPYC).", "r²SCAN+rVV10 relaxation under constant forces in VASP (20 atoms): 870 s on 16 vCPUs (AMD EPYC).", "r²SCAN+rVV10 levels on a fine mesh in VASP (20 atoms): 279 s on 16 vCPUs (AMD EPYC).", "PBEsol relaxation under constant forces in VASP (20 atoms): 197 s on 16 vCPUs (AMD EPYC).", "PBEsol levels on a fine mesh in VASP, 3 runs (20 atoms): 140 to 204 s each on 16 vCPUs (AMD EPYC, Intel Xeon).", "LDA relaxation in VASP, 2 runs (20 atoms): 125 to 231 s each on 16 vCPUs (AMD EPYC).", "LDA forces on displaced atoms in VASP, 3 runs (20 atoms): 153 to 557 s each on 16 vCPUs (AMD EPYC).", "LDA permittivity and Born charges by perturbation theory in VASP (20 atoms): 441 s on 16 vCPUs (AMD EPYC).", "LDA relaxation under constant forces in VASP (20 atoms): 263 s on 16 vCPUs (AMD EPYC).", "LDA levels on a fine mesh in VASP (20 atoms): 182 s on 16 vCPUs (AMD EPYC).", "HSE06 single point in VASP, 2 runs (20 atoms): 391 to 482 s each on 32 vCPUs (AMD EPYC).", "dielectric-dependent hybrid single point in VASP (20 atoms): 324 s on 32 vCPUs (AMD EPYC)."]}